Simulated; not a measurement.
{"formula": "LuGa3", "space_group": "Pm-3m", "property": "plasma frequency and Fermi velocity", "method": {"name": "r²SCAN", "program": "The DFT code and BoltzTraP2 26.3.1", "known_error": "In our tests on 28 metals, its plasma frequencies missed the measured ones by 13% in the median and were mostly too high, most of all in the magnets Fe and FeSn, at 1.7 and 2.6 times the measured."}, "notes": ["BoltzTraP2 interpolated the bands from 650 irreducible k-points. The sums over the Fermi surface are at 300 K, without spin–orbit coupling. The plasma frequency is Drude's, unscreened. All electrons are taken to have one mean free path λ, which isn't calculated. Correlations that make electrons heavier are left out."], "structure": {"cell": {"a": 4.163}, "sites": [["Lu", "1a", 0, 0, 0], ["Ga", "3c", 0, 0.5, 0.5]], "relaxed_in": "r²SCAN", "starting_structure": "a measured one from the Crystallography Open Database"}, "values": {"plasma_frequency_eV": 7.45, "rms_fermi_velocity_1e5_m_per_s": 9.54, "resistivity_times_mean_free_path_1e-16_ohm_m2": 9.25}, "ground_state": {"method": "r²SCAN", "program": "dft", "energy_above_hull_meV_per_atom": 0, "magnetic_order": "none"}, "notes_on_the_results": {"notes": ["On their own k-mesh, these sums have 0.42 states per eV and atom at the Fermi level."]}, "run_times": {"this_property": ["r²SCAN single point with band energies, 7 runs (4 atoms, 686 k-points): from 6 s (bands at 56 k-points) to 17 s (bands at 320 k-points) on 4 vCPUs (AMD EPYC), summing to 75 s.", "BoltzTraP2, band interpolation and Boltzmann transport, 4 runs (4 atoms, 3 bands): from 7 s (280 irreducible k-points) to 12 s (650 irreducible k-points) on 4 vCPUs (Intel Xeon), summing to 35 s.", "Together these used 7.3 vCPU-minutes."]}}